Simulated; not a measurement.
{"formula": "NaBrO3", "space_group": "P2_13", "property": "band gap under pressure", "method": {"name": "r²SCAN, from cells of slightly less and more volume with the shape and atoms relaxed, at 0 K", "program": "dft", "known_error": "In our tests of r²SCAN on nine mostly stiff crystals without moments, the gap's dE/d ln V was on average 1.0 eV from the measured one and its dE/dP 7 meV per GPa, though a soft crystal's error per GPa can be many times that."}, "notes": ["The remaining notes are on the crystal's structure and ground state.", "The gap in r²SCAN is typically 20 to 30% too narrow, by our tests."], "caution": "Some of these results are doubtful; see the notes after them.", "structure": {"cell": {"a": 6.671}, "sites": [["Na", "4a", 0.0774, 0.0774, 0.0774], ["Br", "4a", 0.4039, 0.4039, 0.4039], ["O", "12b", 0.0058, 0.2147, 0.4017]], "relaxed_in": "r²SCAN", "starting_structure": "a measured one from the Crystallography Open Database"}, "values": {"gap_slope_with_pressure_meV_per_GPa": -23.7, "gap_slope_with_log_volume_eV": 0.77, "least_direct_gap_slope_with_log_volume_eV": 0.75, "hydrostatic_bulk_modulus_GPa": 32.6}, "measured": ["Measured: bulk modulus 30.9 GPa (single crystal, 298 K, from single-crystal elastic constants).", "Measured: bulk modulus 29.96 GPa (cubic, single crystal, 298 K, Hill average of single-crystal constants, adiabatic, ultrasonic pulse)."], "ground_state": {"method": "r²SCAN", "program": "dft", "energy_above_hull_meV_per_atom": 127, "band_gap_eV": 5.19, "magnetic_order": "none"}, "notes_on_the_results": {"notes": ["With 2% less and more volume (steps of 0.02 in ln V), and the shape and atoms relaxed, the pressure changes by +0.69 and −0.61 GPa, which is a bulk modulus of 32.6 GPa.", "The r²SCAN gap changes by −15 meV when squeezed and by +16 meV when stretched, so dE/d ln V is 0.77 eV and dE/dP is −23.7 meV per GPa.", "The least direct gap changes by −15 meV when squeezed and by +15 meV when stretched, so its dE/d ln V is 0.75 eV and its dE/dP is −23.1 meV per GPa.", "A slope of under 1 eV in the volume is within the method's error, so even its sign is unsure."]}, "run_times": {"this_property": ["r²SCAN relaxation in a fixed cell, 3 runs (20 atoms, 128 k-points): from 8 s (1 step) to 20 s (5 steps) on 16 vCPUs (AMD EPYC), summing to 42 s.", "r²SCAN single point with band energies, 3 runs (20 atoms, 32 k-points, bands at 22 k-points): 12 to 16 s each on 4 vCPUs (AMD EPYC), summing to 43 s.", "Together these used 14 vCPU-minutes."]}}